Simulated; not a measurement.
{"formula": "La4Ag2N", "space_group": "C2/m", "property": "orbital make-up of the electronic states", "method": {"name": "r²SCAN, with Löwdin's projections of the states", "program": "our DFT code", "known_error": "In our tests on 61 crystals, our DFT code and VASP agreed within 0.05 eV on a centre and 1 point on a share nine times in ten, but another choice of orbitals often changes a share by 10 to 60% of itself, and typically moves a centre by 0.1 eV, or by 0.3 for an early metal's d and 0.7 for a metal's p."}, "notes": ["Our DFT code projects the states on free atoms' orbitals, made orthogonal by Löwdin's method, and our own script averages over energy, so counts and shares are approximate.", "A shell's centre is the mean energy of the middle 80% of its filled states, over all its element's atoms, and its marks are the means around their 10% and 90% points. Its count includes its share of the bonds, so a formally empty shell has one too.", "What a shell has below the lowest energy that is counted, as in the 2s bands of N, O and F, is left out, so its count can be short.", "Energies are from the Fermi level, and states are counted down to −12 eV. A shell may have gaps between its marks, so its centre is a mean and needn't be a level. Weight in a distant band can pull a mark far out, and the centre too.", "Densities of states are of both spins, and are converged to about 5%, except beside narrow peaks and in dips. Those at the Fermi level are averaged over about 0.1 eV, so beside a steep edge they take in its tail.", "The rest of the states lies in shells that aren't named, such as most elements' outer s, or in no orbital, as between the atoms. Most metals' empty p shells aren't projected on, so their neighbours' counts and shares take in part of that weight.", "The d shell of La is wide enough to take in part of the neighbours' states, so its weight in the filled states and at the Fermi level can be too high.", "The f shell of La is empty in the free atom, so its count is mixed in from other states, and its weight in the filled states and at the Fermi level depends much on the projection."], "caution": "The crystal's structure or ground state is in some doubt; see the notes after the results.", "values": {"filled_shells": {"La 5d": {"electrons_per_atom": 2.0, "centre_eV": -1.56, "lower_mark_eV": -4.1, "upper_mark_eV": -0.2}, "La 4f": {"electrons_per_atom": 0.1, "centre_eV": -1.72, "lower_mark_eV": -4.2, "upper_mark_eV": -0.2}, "Ag 4d": {"electrons_per_atom": 9.7, "centre_eV": -5.14, "lower_mark_eV": -5.5, "upper_mark_eV": -4.8}, "N 2p": {"electrons_per_atom": 3.9, "centre_eV": -3.11, "lower_mark_eV": -3.7, "upper_mark_eV": -2.1}}, "states_at_the_fermi_level_per_eV_per_atom": 0.69, "mean_states_per_eV_per_atom_in_ranges_from_the_fermi_level": {"−1.5 to 0 eV": 0.63, "−0.3 to 0 eV": 0.7, "0 to 0.3 eV": 0.73, "0 to 1.5 eV": 1.02}, "shares_at_the_fermi_level_percent": {"La 5d": 72, "La 4f": 7, "N 2p": 2, "Ag 4d": 2, "the rest": 18}, "states_at_the_fermi_level_per_eV_per_atom_of_its_element": {"La 5d": 0.87, "La 4f": 0.079, "Ag 4d": 0.038, "N 2p": 0.1}}, "structure": {"cell": {"a": 13.617, "b": 3.938, "c": 8.652, "beta": 125.29}, "sites": [["La", "4i", 0.0853, 0, 0.3485], ["La", "4i", 0.3548, 0, 0.9388], ["Ag", "4i", 0.375, 0, 0.33], ["N", "2a", 0, 0, 0]], "relaxed_in": "r²SCAN", "starting_structure": "a calculated one from the Alexandria database"}, "ground_state": {"method": "r²SCAN", "program": "our DFT code", "energy_above_hull_meV_per_atom": 13, "magnetic_order": "ferromagnetic", "kind_of_order_is_decided_in_this_method": false}, "notes_on_the_results": {"notes": ["Within 1.5 eV of the Fermi level the density of states, per eV and atom and averaged over about 0.1 eV, is highest (1.53) at the upper end of that range. Within 1.5 eV of the Fermi level it is lowest (0.13) at the lower end of that range.", "The remaining notes are on the crystal's structure and ground state.", "The magnetic order is undecided, since a rougher run with opposed spins, which are slight within the atomic spheres, ended near or below parallel spins and wasn't followed up. DFT often gives a metal weak moments that the real one lacks, so this one's may not be real."]}, "run_times": {"this_property": ["Our DFT code, r²SCAN single point with density of states, 2 runs (7 atoms, 10×10×10 k-mesh, 18×18×18 k-mesh for the density of states, spin-polarised): 4.9 to 5.2 min each on 16 vCPUs (AMD EPYC)."]}}